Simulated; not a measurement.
{"formula": "ZnFe2O4", "space_group": "Fd-3m", "property": "a magnetic insulator's quasiparticle gap, and each spin's band edges", "method": {"name": "spin-polarised G₀W₀, starting from the crystal as relaxed in r²SCAN+U (U = 2.5 eV on Fe)", "program": "VASP 6.6.1", "settings": {"start": "r²SCAN+U"}, "as_run": ["The shifts are those of like states in PBEsol+U, at the edges' k-points and others near them in energy. They are found in a fixed potential, so any reordering of the d orbitals is left out."], "by_quantity": ["band gap, least direct gap: G₀W₀ from r²SCAN+U", "band gap: G₀W₀ from r²SCAN+U with spin–orbit coupling"], "spin_orbit_shift_from": {"band gap": "PBEsol+U"}, "in_general": "One step of many-body perturbation theory corrects each spin's band edges, in the ground state's magnetic order. Multiplets and phonons are left out, as is spin–orbit coupling unless named. Against 15 magnets' measured, mostly optical gaps, G₀W₀ from r²SCAN missed by 0.35 eV on average. From HSE06 it was near for Mn²⁺, and otherwise 0.8–1.8 eV too wide. In one more, nearly gapless in r²SCAN, both were far too narrow. VASP calculates every self-energy. Our own scripts extrapolate its results in mesh and basis, carry the basis's effect from state to state by a fit, interpolate between k-points, and add spin–orbit shifts from r²SCAN+U, or else PBEsol+U.", "caveats": ["In tests on several magnets, a second GW code with other pseudopotentials gave gaps up to 0.6 eV wider or narrower, which the stated numerical error doesn't cover.", "Iron's U was chosen here to suit measured enthalpies, one measured voltage and the measured band gap of Fe₂O₃."]}, "notes": ["G₀W₀ from r²SCAN+U, by VASP, on its structure and magnetic order from r²SCAN+U, with the screening's full dependence on frequency and without spin–orbit coupling or phonons. The start has a U of 2.5 eV on Fe, on which the result depends. G₀W₀'s self-energy takes that term's place."], "caution": "Some of these results are doubtful; see the notes after them.", "values": {"band_gap_by_G₀W₀_from_r²SCAN+U_in_eV": 3.13, "least_direct_gap_within_one_spin_by_G₀W₀_from_r²SCAN+U_in_eV": 3.14, "splitting_of_the_conduction_edge_between_the_spins_by_G₀W₀_from_r²SCAN+U_in_eV": 0, "splitting_of_the_valence_edge_between_the_spins_by_G₀W₀_from_r²SCAN+U_in_eV": 0, "edges_in_opposite_spins_by_G₀W₀_from_r²SCAN+U": false, "band_gap_of_the_r²SCAN+U_run_from_which_G₀W₀_starts_in_eV": 1.91, "margin_from_the_conduction_edge_up_to_the_lowest_empty_d_level_by_G₀W₀_from_r²SCAN+U_in_eV": 0, "band_gap_by_G₀W₀_from_r²SCAN+U_with_spin–orbit_coupling_in_eV": 3.13, "splitting_of_the_conduction_edge_between_the_spins_by_G₀W₀_from_r²SCAN+U_with_spin–orbit_coupling_in_eV": 0, "margin_from_the_conduction_edge_up_to_the_lowest_empty_d_level_by_G₀W₀_from_r²SCAN+U_with_spin–orbit_coupling_in_eV": 0}, "structure": {"origin_choice": 2, "cell": {"a": 8.449}, "sites": [["Zn", "8a", 0.125, 0.125, 0.125], ["Fe", "16d", 0.5, 0.5, 0.5], ["O", "32e", 0.26, 0.26, 0.26]], "relaxed_in": "r²SCAN+U (U = 2.5 eV on Fe)", "starting_structure": "a measured one from the Crystallography Open Database"}, "notes_on_the_results": {"notes": ["Band gap by G₀W₀: 3.13 eV, indirect. The least direct gap is 3.14 eV. That is in the zone of the magnetic cell, which is twice as large as the crystal's primitive cell and folds its bands. Other k-points, in another valley or along a flat band, lie so near an edge in energy that whether the gap is direct is too close to tell.", "By their charge within the atoms' spheres, the states at the top are 61% O p and 24% Fe d, and those at the bottom 79% Fe d. In these runs r²SCAN+U's own gap is 1.91 eV. The electrons' permittivity ε∞, in the RPA on r²SCAN+U's orbitals, is 5.0 on the finest mesh. The quasiparticles' weights Z are 0.74 at the top and 0.69 at the bottom.", "Convergence: meshes of 2 and 8 k-points, with the screening and the empty bands cut off at 100 eV, put the two edge states 3.33 eV apart. Extrapolating the mesh changes that by +0.01 eV, and extrapolating the basis by −0.21 eV. These steps are numerical, and only their sum is G₀W₀'s gap. The basis's effect was found on a coarse mesh, in the chemical cell with parallel spins, with cutoffs of up to 370 eV, and carried to these states by a fit on their orbitals. The gap's numerical error is about ±0.18 eV, mostly from the basis.", "With spin–orbit coupling and the spins along c, the gap is 3.13 eV. The shifts are those of like states in PBEsol+U, at the edges' k-points and others near them in energy. They are found in a fixed potential, so any reordering of the d orbitals is left out. Self-consistent r²SCAN+U was tried first, but didn't finish, or didn't reach this state or find its like levels."], "on_the_method": {"caveats": ["Its least direct gap is in the zone of its magnetic cell, which is larger than the crystal's primitive cell and folds its bands, so an indirect gap can appear direct.", "The gap's numerical error is about ±0.18 eV, mostly from the basis."], "uncertainty_of_the_calculation": {"band gap": "0.18 eV"}}}, "run_times": {"this_calculation": ["VASP, G₀W₀@r²SCAN+U quasiparticle energies with their ground state, 2 runs (100 eV screening cutoff, spin-polarised): 2.6 min (14 atoms, 4 k-points, 416 bands) and 11 min (28 atoms, 2 k-points, 832 bands) on 16 vCPUs (AMD EPYC).", "VASP, G₀W₀@r²SCAN+U quasiparticle energies with their ground state, 3 runs (spin-polarised): from 17 min (14 atoms, 4 k-points, 1,504 bands, 260 eV screening cutoff) to 45 min (14 atoms, 4 k-points, 2,528 bands, 370 eV screening cutoff) on 32 vCPUs, summing to 99 min.", "VASP, r²SCAN+U band energies with and without spin–orbit coupling, including their ground state, with its SCF unconverged (28 atoms, 2 k-points, spin-polarised): 47 min on 16 vCPUs (Intel Xeon).", "VASP, PBEsol+U band energies with and without spin–orbit coupling, including ground states in r²SCAN+U and PBEsol+U (28 atoms, 2 k-points, spin-polarised): 14 min on 16 vCPUs (Intel Xeon).", "Together these used 72 vCPU-hours."]}}